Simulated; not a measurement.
{"formula": "Ag2MgCrF7", "space_group": "Imma", "property": "lattice thermal conductivity", "of": {"temperature_K": 300}, "method": {"name": "harmonic phonons by finite displacements in r²SCAN+U", "program": "Our DFT code for the forces and phonopy 4.13 for the interpolation, with our own scripts for the force constants and sums", "known_error": "In our tests of r²SCAN, 11 of 136 crystals with a measured structure had an imaginary mode, and in 7 crystals whose lowest mode was at 20i to 73i cm⁻¹, VASP's lay within 9 cm⁻¹ of it."}, "notes": ["Wavevectors q are in the reciprocal axes of the conventional cell.", "The remaining notes are on the crystal's structure and ground state.", "In our tests on five chlorides and bromides, the gap in r²SCAN with a U was up to 1.5 eV too narrow. We have tested no fluoride, whose gap may be several eV too narrow.", "r²SCAN+U can choose the wrong magnetic order, or give one to a crystal that really has none."], "caution": "Some of these results are doubtful; see the notes after them.", "values": {"conductivity_W_per_m_K": null}, "structure": {"cell": {"a": 7.281, "b": 10.237, "c": 7.663}, "sites": [["Ag", "4a", 0, 0, 0], ["Ag", "4c", 0.25, 0.25, 0.25], ["Mg", "4d", 0.25, 0.25, 0.75], ["Cr", "4b", 0, 0, 0.5], ["F", "4e", 0, 0.25, 0.8421], ["F", "8h", 0, 0.0929, 0.2818], ["F", "16j", 0.1912, 0.1148, 0.573]], "relaxed_in": "r²SCAN+U (U = 1 eV on Cr)", "starting_structure": "a guess, made by putting other elements into another crystal's structure, and relaxing or resizing it with learned potentials"}, "ground_state": {"method": "r²SCAN+U", "program": "our DFT code", "energy_above_hull_meV_per_atom": 0, "magnetic_order": "antiferromagnetic", "kind_of_order_is_decided_in_this_method": false}, "notes_on_the_results": {"notes": ["No conductivity was calculated, since the Boltzmann equation needs every phonon to be real.", "There are imaginary modes at 3 of the 5 wavevectors that were calculated. The lowest calculated mode is 16i cm⁻¹ at q = (1/2, 0, 1/2). It has 54% of its kinetic energy on Ag and 45% on F. F moves furthest. So the crystal would probably distort at 0 K, unless zero-point motion prevents it. Heat can make such a structure stable, which harmonic phonons can't show.", "The remaining notes are on the crystal's structure and ground state.", "The magnetic order is undecided, since the lowest states are too close to rank with confidence.", "The gap depends on the order: in r²SCAN+U and on the same k-points, another state, with a net moment of 3.0 μB per formula unit, has a gap that is 0.17 eV narrower."]}, "run_times": {"this_property": ["Our DFT code, r²SCAN+U single point, 93 runs (spin-polarised): from 18 s (22 atoms, 128 k-points) to 4.0 min (44 atoms, 64 k-points) on 16 vCPUs, summing to 2.1 h.", "Our DFT code, PBEsol+U single point (22 atoms, 45 k-points, spin-polarised): 28 s on 4 vCPUs (Intel Xeon).", "Our DFT code, PBEsol+U single point (22 atoms, 5×5×5 k-mesh, spin-polarised): 10 s on 16 vCPUs (AMD EPYC).", "Our DFT code, PBEsol+U relaxation (22 atoms, 45 k-points, spin-polarised, 5 steps): 15 s on 16 vCPUs (Intel Xeon).", "Our DFT code, PBEsol+U single point with band energies, 2 runs (22 atoms, 5×5×5 k-mesh, spin-polarised): 11 s (bands at 34 k-points) and 16 s (bands at 78 k-points) on 16 vCPUs (AMD EPYC).", "Our DFT code, PBEsol+U DFPT permittivity and Born charges with their ground state (22 atoms, 72 k-points, further k-points of its own for the field's response, spin-polarised): 2.1 min on 16 vCPUs (Intel Xeon).", "phonopy, phonon spectrum and thermal properties from given force constants (22 atoms): 18 s on 4 vCPUs (Intel Xeon).", "phonopy, phonon density of states from given force constants (22 atoms): 7 s on 4 vCPUs (Intel Xeon).", "Together these used 34 vCPU-hours."]}}